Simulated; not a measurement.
{"formula": "CuMnCl5", "space_group": "C2/c", "property": "magnetic ground state among collinear orders", "method": {"name": "r²SCAN+U+rVV10 (U = 3 eV on Cu and 1.7 eV on Mn)", "program": "dft", "known_error": "On oxides and halides with a U in our tests, it told rightly whether a magnet has a net moment or is an antiferromagnet in 158 of 184, missed measured ordered moments by 0.3 μB on average, and gave an order to 10 of 11 that really have none. Its competing phases and elements may have used any of our builds. Put on one zero, their energies agreed within 0.13 meV per atom in nine of ten, but about one magnetic run in fifty ended in another state."}, "notes": ["The moments are spins alone, and a site's is that within a sphere whose radius is about 0.4 of its atom's shortest bond.", "A label such as Cl2 counts that element's sites, in the structure's order.", "In our tests on five chlorides and bromides, the gap in r²SCAN with a U was up to 1.5 eV too narrow.", "Where Cu is beyond divalent, the gap and the moments can be false: r²SCAN with a U gave both to LaCuO₃, whose films are paramagnetic metals (Wang et al., arXiv:2504.07369, 2025)."], "caution": "Some of these results are doubtful; see the notes after them.", "structure": {"cell": {"a": 6.565, "b": 11.577, "c": 8.913, "beta": 110.61}, "sites": [["Cu", "4e", 0, 0.2317, 0.25], ["Mn", "4c", 0.25, 0.25, 0], ["Cl", "4e", 0, 0.8342, 0.25], ["Cl", "8f", 0.0361, 0.3591, 0.4472], ["Cl", "8f", 0.1654, 0.1013, 0.1382]], "relaxed_in": "r²SCAN+U+rVV10 (U = 3 eV on Cu and 1.7 eV on Mn)", "starting_structure": "a calculated one from the Alexandria database"}, "values": {"magnetic_order": "ferrimagnetic", "kind_of_order_is_decided_in_this_method": false, "net_moment_μB_per_formula_unit": 3.0, "magnetisation_T": 0.22, "site_moments_μB": {"Cu": -0.58, "Mn": 3.82, "Cl2": -0.09, "Cl3": -0.13}, "list_of_orders": [{"order": "the ground state's order (spins opposed in all of the Cu–Mn pairs at 3.21 Å and all at 6.02 Å)", "energy_meV_per_magnetic_atom": -7.3}, {"order": "spins opposed in half of the Cu–Mn pairs at 3.21 Å and half at 6.02 Å", "energy_meV_per_magnetic_atom": -4.7}, {"order": "spins opposed in all of the Cu–Mn pairs at 3.21 Å and none at 6.02 Å", "energy_meV_per_magnetic_atom": -3.6}, {"order": "spins opposed in half of the Cu–Mn pairs at 3.21 Å and none at 6.02 Å", "energy_meV_per_magnetic_atom": -2.6}, {"order": "parallel spins", "energy_meV_per_magnetic_atom": 0}]}, "ground_state": {"method": "r²SCAN+U+rVV10", "program": "dft", "energy_above_hull_meV_per_atom": 60}, "notes_on_the_results": {"notes": ["By their coarse meshes of k-points, the list's energies can be several meV off.", "The magnetic order is undecided, since the lowest states are too close to rank with confidence. One of them has a net moment of 4.0 μB per formula unit, and the values are for another. Spins are opposed in all of the Cu–Mn pairs at 3.21 Å and in none of the Mn–Mn pairs at 4.51 Å.", "This is the lowest state found from 17 collinear starts. The list's distances and energies, per Cu or Mn atom, are from rougher runs with fewer k-points, on the structure relaxed from parallel spins. With the two compared states relaxed and with the full k-points, this state lies 7.6 meV per Cu or Mn atom below parallel spins. The list leaves out further states, from −1.7 up.", "The electrons with a U may settle in several states, and this is the lowest that a search found in this cell."]}}